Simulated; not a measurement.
{"formula": "TbNi4P2", "space_group": "P4_2/mnm", "property": "Bader charges", "method": {"name": "r²SCAN, with Bader's analysis of the density", "program": "our DFT code", "known_error": "In our tests on ten compounds of lanthanides with 4f in the core, our DFT code's charge on the lanthanide was 0.03 to 0.08 e higher than VASP's, and no other element's differed by more."}, "notes": ["A Bader charge is not an oxidation state: in a salt it's usually smaller, and in an alloy it also counts how the atoms share the space.", "Our own script averages the atoms' charges, and gives any maximum of the density on a bond between two like atoms of a non-metal or metalloid to those atoms.", "Electrons between the atoms, as in an electride, count as an atom's unless the density has a maximum there.", "The remaining notes are on the crystal's structure and ground state.", "Tb is calculated as trivalent, with its 4f electrons held in the core, so their moment and levels are left out. Its PAW file is pslibrary's, regenerated with an added f projector that was set by agreement with VASP."], "structure": {"cell": {"a": 7.072, "c": 3.571}, "sites": [["Tb", "2a", 0, 0, 0], ["Ni", "8i", 0.163, 0.5843, 0], ["P", "4f", 0.2792, 0.2792, 0]], "relaxed_in": "r²SCAN", "starting_structure": "a calculated one from the Materials Project"}, "values": {"mean_charges_e": {"Tb": 1.61, "Ni": 0.0, "P": -0.81}, "mean_basin_volumes_Å3": {"Tb": 14.5, "Ni": 11.2, "P": 15.1}}, "ground_state": {"method": "r²SCAN", "program": "our DFT code", "energy_above_hull_meV_per_atom": 12, "magnetic_order_without_4f_moments": "none"}, "run_times": {"this_property": ["Our DFT code, r²SCAN single point with Bader charges (14 atoms, 504 k-points): 55 s on 4 vCPUs (AMD EPYC)."]}}